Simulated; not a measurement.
{"formula": "YPO4", "space_group": "Cmcm", "property": "band gap", "method": {"name": "HSE06, without phonons or spin–orbit coupling, but for the values that name the coupling", "program": "dft"}, "notes": ["HSE06's band edges were sought on its k-mesh, at points where the ground state's bands lie at or near their edges, and where its own levels pointed to a narrower gap. So a place that symmetry doesn't fix is usually taken from those bands, and is only rough.", "Coordinates of k are in the reciprocal axes of the conventional cell."], "values": {"band_gap_eV": 7.7, "gap_type": "indirect", "valence_top_at": "zone-boundary point k = (1, 0, 0)", "conduction_bottom_at": "near k = (0.45, 0.24, 0.43)", "least_direct_gap_eV": 7.83, "least_direct_gap_at": "zone-boundary point k = (1, 0, 0)", "band_gap_with_spin_orbit_eV": 7.7}, "measured": ["Measured on YPO4 (I41/amd): band gap 8.1 eV.", "Measured on YPO4 (I41/amd): optical gap 8.55 eV (powder, 7 K, exciton peak in VUV luminescence excitation spectrum)."], "structure": {"cell": {"a": 6.907, "b": 6.091, "c": 6.901}, "sites": [["Y", "4c", 0, 0.1373, 0.25], ["P", "4c", 0, 0.6433, 0.25], ["O", "8f", 0, 0.2011, 0.5741], ["O", "8g", 0.178, 0.4928, 0.25]], "relaxed_in": "r²SCAN", "starting_structure": "a calculated one from the Open Quantum Materials Database"}, "ground_state": {"method": "r²SCAN", "program": "dft", "energy_above_hull_meV_per_atom": 25, "band_gap_eV": 6.44, "magnetic_order": "none"}, "notes_on_the_results": {"notes": ["Spin–orbit coupling doesn't change the gap in r²SCAN on this structure, and so is taken not to change HSE06's.", "The remaining notes are on the crystal's structure and ground state.", "The crystal lies 25 meV per atom above another structure of this formula, a measured one (COD 1530427) in space group I4_1/amd."], "on_the_method": {"known_error": "In our tests on 19 crystals other than halides to which it gave over 6 eV, HSE06 missed the measured gap, mostly an edge of absorption, by 0.65 eV on average, and was usually too narrow."}}, "run_times": {"this_property": ["HSE06 single point with band energies (12 atoms, 32 k-points, bands at 3 k-points): 7 s on 16 vCPUs (AMD EPYC).", "r²SCAN+SOC single point with band energies (12 atoms, 72 k-points, with a search for the band edges over many further k-points): 11 s on 16 vCPUs (AMD EPYC).", "Together these used 4.8 vCPU-minutes.", "Of these, the runs added for a study of the band edges with spin–orbit coupling (methods run: r²SCAN+SOC) used 2.9 vCPU-minutes.", "A calculation may also rest on runs that weren't added for it."]}}